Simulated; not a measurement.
{"formula": "Er5Sb3", "space_group": "Pnma", "property": "relaxed structure and formation energy", "method": {"name": "r²SCAN+rVV10", "program": "our DFT code"}, "notes": ["A learned potential took the relaxation's first steps, and DFT finished it. No distortion of lower symmetry was looked for, except any that an order of spins or orbitals brings, so the crystal may be unstable against one.", "The values with spin–orbit coupling rest on a further run, with no atom moved. All the others leave it out. The coupling's change in the states at the Fermi level is from a coarse mesh of k-points, which in our tests left it up to 0.06 per eV per atom off.", "The hull is built from a list of measured and predicted phases of these elements, in the same method. Most of those were relaxed by a learned potential and then loosely by DFT, which in a few left the potential's cell as it was.", "The states at the Fermi level are averaged over about 0.1 eV.", "A label such as Er1 counts that element's sites, in the structure's order.", "Er is calculated as trivalent, with its 4f electrons held in the core, so their moment and levels are left out. Its PAW file is pslibrary's, regenerated with an added f projector that was set by agreement with VASP.", "Its values with spin–orbit coupling are our DFT code's without it, plus the changes that VASP finds in r²SCAN, since our DFT code can't add it with our PAW files that hold 4f electrons in the core."], "structure": {"cell": {"a": 11.67, "b": 9.129, "c": 8.001}, "sites": [["Er", "4c", 0.0046, 0.25, 0.0242], ["Er", "4c", 0.2273, 0.25, 0.3276], ["Er", "4c", 0.2911, 0.25, 0.8432], ["Er", "8d", 0.0662, 0.0591, 0.691], ["Sb", "4c", 0.4754, 0.25, 0.096], ["Sb", "8d", 0.1743, 0.5087, 0.0633]], "relaxed_in": "r²SCAN+rVV10", "before_relaxation": {"source": "a measured one from the Crystallography Open Database", "space_group": "Pnma", "cell": {"a": 11.662, "b": 9.136, "c": 8.007}, "sites": [["Er", "4c", 0.0043, 0.25, 0.0255], ["Er", "4c", 0.228, 0.25, 0.3258], ["Er", "4c", 0.2914, 0.25, 0.8444], ["Er", "8d", 0.0666, 0.0575, 0.6906], ["Sb", "4c", 0.4767, 0.25, 0.0948], ["Sb", "8d", 0.1739, 0.5094, 0.0646]]}}, "values": {"formation_energy_eV_per_atom": -1.054, "energy_above_hull_meV_per_atom": 0, "band_gap_eV": 0.0, "states_at_fermi_level_per_eV_per_atom": 0.63, "unenhanced_sommerfeld_coefficient_mJ_per_K2_per_mol_of_atoms": 1.49, "density_g_per_cm3": 9.36, "volume_Å3_per_atom": 26.64, "magnetic_order_without_4f_moments": "none", "formation_energy_with_spin_orbit_eV_per_atom": -1.051, "band_gap_with_spin_orbit_eV": 0.0, "states_at_fermi_level_with_spin_orbit_per_eV_per_atom": 0.64, "dimensions_of_bonding": 3, "is_polar": false, "nearest_neighbours_Å": {"Er–Sb": 2.95}, "neighbours": {"Er1": "5 Sb (1 at 3.06, 2 at 3.10 and 2 at 3.12 Å) and 7 Er at 3.27 to 3.72 Å", "Er2": "6 Sb at 3.00 to 3.44 Å and 2 Er at 3.45 and 3.56 Å", "Er3": "5 Sb (1 at 2.95, 2 at 3.17 and 2 at 3.25 Å) and 5 Er (2 at 3.38, 1 at 3.64 and 2 at 3.66 Å)", "Er4": "5 Sb at 2.96 to 3.46 Å and 6 Er at 3.27 to 3.72 Å", "Sb1": "8 Er at 2.95 to 3.44 Å [triangular dodecahedron]", "Sb2": "9 Er at 3.10 to 3.46 Å"}, "lowest_mixture_of_other_formulas": [{"formula": "Er2Sb", "space_group": "P4/nmm", "share_of_atoms": 0.75, "formation_energy_eV_per_atom": -0.941, "structure_is_from": "Alexandria"}, {"formula": "ErSb", "space_group": "Fm-3m", "share_of_atoms": 0.25, "formation_energy_eV_per_atom": -1.337, "structure_is_from": "the Materials Project"}], "energy_above_that_mixture_meV_per_atom": -13}, "measured": ["Measured at an unlisted temperature: a = 11.662 Å, b = 9.136 Å and c = 8.007 Å (Borzone and Fornasini, Acta Crystallographica C, 1990; COD 9007882). The relaxed volume is 0.1% smaller. In the measured cell, the relaxed fractional coordinates put every atom within 0.02 Å of its measured place.", "Measured: volume 26.66 Å³/atom (diffraction)."], "notes_on_the_results": {"notes": ["The formation energy is relative to hcp Er (with weak ferromagnetic 5d moments in r²SCAN+rVV10; another order or stacking of that metal may lie slightly lower) and rhombohedral Sb.", "Another structure of this formula, one from the Materials Project in space group P6_3/mcm, lies 2 meV per atom below the crystal, which counts as a tie, and its volume is about 2% smaller.", "The relaxed crystal is itself among the listed phases, one from the Materials Project, and the Materials Project or the COD lists a sample in its space group.", "Formation energies here have false steps from one lanthanide to the next. The energy above the hull mostly cancels these steps. These calculations overstate the lanthanides' contraction.", "No lower state came from starting with parallel or opposed spins. The first, coarse run had moments, which died in the relaxation.", "In r²SCAN+rVV10 the crystal came out without moments, but a metal with much Er can have a lower state with weak 5d moments, as the element has. Its formation energy, and any height above the hull, would then be slightly too high."], "on_the_method": {"known_error": "On compounds with a large volume per atom in our tests, it missed measured formation enthalpies by 0.06 eV per atom and volumes by 1.7% on average. Its competing phases and elements may have used any of our builds. Put on one zero, their energies agreed within 0.13 meV per atom in nine of ten, but about one magnetic run in fifty ended in another state."}}, "run_times": {"relaxation_and_ground_state": ["The learned potential PET-OMat, first guess at the structure, which DFT may not use (32 atoms): 9 s on 4 vCPUs (AMD EPYC).", "Our DFT code, r²SCAN+rVV10 single point, 15 runs: from 19 s to 2.5 min (both of those: 32 atoms, 54 k-points, spin-polarised, light settings) on 16 vCPUs, summing to 20 min.", "Our DFT code, r²SCAN+rVV10 relaxation, 2 runs (32 atoms, 54 k-points, spin-polarised, 6 steps): 2.0 to 2.6 min each on 16 vCPUs (AMD EPYC).", "Our DFT code, r²SCAN+rVV10 single point with band energies (32 atoms, 72 k-points, bands at 72 k-points): 96 s on 16 vCPUs (Intel Xeon)."]}}